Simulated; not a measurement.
{"series": "Al(CH3CH(CH2)CH3)F* → AlF* + CH3CH(CH2)CH3* (CH3CH(CH2)CH3 is isobutyl, C4H9), on the clean faces of conductors", "what_changes": "the face", "about": "These values are gathered from the members' own records, and the series may have further members that aren't given here. A pair of members is compared in the methods that have both. The methods disagree on it if two put it in opposite orders, each by more than any stated margin, and it's otherwise too close to tell if one is within that margin. Signs are counted likewise. A percentage is null where the mean size is within the margin. Agreement between methods doesn't show that they're right.", "quantities": [{"quantity": "the reaction's energy, in eV", "methods_and_checks": ["Plane-wave PAW DFT. rev-vdW-DF2 made the structures and vibrations, from starts that learned potentials proposed, and r²SCAN+rVV10, optB88-vdW and RPBE are single points on those structures. optB88-vdW is close kin to rev-vdW-DF2, so their agreement shows little, and RPBE has no dispersion, so it binds large fragments too weakly. A star marks what is adsorbed. Each fragment is alone in its cell on a clean face, where a film that grows is crowded and rough. Energies are electronic, with no zero-point energy unless they say so. Against 9 binding energies of H, O and small molecules on Ru, Rh and Ir, derived from measurements, the mean absolute error was 0.33 eV (29% of the mean size) in rev-vdW-DF2, 0.49 (43%) in r²SCAN+rVV10, 0.33 (29%) in optB88-vdW and 0.29 (25%) in RPBE. In rev-vdW-DF2, all of them were too strong. RPBE's error is mostly that of NH₃ and two alkanes, which it binds too weakly or not at all. In rev-vdW-DF2, 7 differences between them of over 0.2 eV (0.61 on average) were 25% off, and 100% had the right sign. So rev-vdW-DF2 missed our pass mark (0.2 eV and 25%, with differences under 50% off and 85% right in sign). Trends between faces are barely tested. No measured case had a halogen, a precursor or a large ligand, or was on Mo or a compound. In all 26 whole reactions that were checked against tabulated enthalpies (of metal halides, carbonyls and RuO₄), all four methods put the way from the gaseous precursor to the film too far uphill, by a mean 1.6 to 1.9 eV a molecule (47% to 57% of the mean size). Their spread doesn't show this error, and how it's shared among the steps is unknown."], "members": [{"member": "Al₃Ta(110)", "rev-vdW-DF2": 0.82, "r²SCAN+rVV10": 1.03, "optB88-vdW": 0.81, "RPBE": 0.6}, {"member": "Al₃Ti(110)", "rev-vdW-DF2": 0.62, "r²SCAN+rVV10": 0.74, "optB88-vdW": 0.63, "RPBE": 0.53}, {"member": "CoAl(110)", "rev-vdW-DF2": -0.27, "r²SCAN+rVV10": -0.49, "optB88-vdW": -0.1, "RPBE": 0.0}, {"member": "D0₂₃-ZrAl₃(110)", "rev-vdW-DF2": 0.56, "r²SCAN+rVV10": 0.57, "optB88-vdW": 0.59, "RPBE": 0.43}, {"member": "IrAl(110)", "rev-vdW-DF2": -0.06, "r²SCAN+rVV10": -0.14, "optB88-vdW": 0.06, "RPBE": 0.06}, {"member": "NiAl(100)", "rev-vdW-DF2": -0.39, "r²SCAN+rVV10": -0.34, "optB88-vdW": -0.38, "RPBE": -0.36}, {"member": "NiAl(110)", "rev-vdW-DF2": 0.74, "r²SCAN+rVV10": 0.71, "optB88-vdW": 0.81, "RPBE": 0.86}, {"member": "Ni₂Al₃(10-11)", "rev-vdW-DF2": -0.32, "r²SCAN+rVV10": -0.22, "optB88-vdW": -0.31, "RPBE": -0.41}, {"member": "RhAl(110)", "rev-vdW-DF2": 0.12, "r²SCAN+rVV10": 0.09, "optB88-vdW": 0.22, "RPBE": 0.27}, {"member": "RuAl(100)", "rev-vdW-DF2": 0.35, "r²SCAN+rVV10": 0.72, "optB88-vdW": 0.34, "RPBE": 0.38}, {"member": "RuAl(110)", "rev-vdW-DF2": -0.41, "r²SCAN+rVV10": -0.44, "optB88-vdW": -0.29, "RPBE": -0.26}, {"member": "γ-TiAl(110)", "rev-vdW-DF2": 0.58, "r²SCAN+rVV10": 0.67, "optB88-vdW": 0.57, "RPBE": 0.48}], "agreement": {"margin": 0.05, "all methods but RPBE": {"on_each_member's_sign": {"agree": 11, "disagree": 1}, "on_each_pair's_order": {"agree": 51, "disagree": 4, "too_close_to_tell": 11}}, "all methods": {"on_each_member's_sign": {"agree": 10, "disagree": 1, "too_close_to_tell": 1}, "on_each_pair's_order": {"agree": 50, "disagree": 6, "too_close_to_tell": 10}}, "r²SCAN+rVV10 against rev-vdW-DF2": {"on_each_member's_sign": {"agree": 12, "disagree": 0}, "on_each_pair's_order": {"agree": 54, "disagree": 2, "too_close_to_tell": 10}, "mean_difference": 0.0467, "mean_absolute_difference_as_percent_of_the_mean_size": 25.6, "mean_absolute_difference_in_changes_between_members_as_percent_of_their_mean_size": 30.6}, "optB88-vdW against rev-vdW-DF2": {"on_each_member's_sign": {"agree": 11, "disagree": 1}, "on_each_pair's_order": {"agree": 59, "disagree": 0, "too_close_to_tell": 7}, "mean_difference": 0.0508, "mean_absolute_difference_as_percent_of_the_mean_size": 12.8, "mean_absolute_difference_in_changes_between_members_as_percent_of_their_mean_size": 12.9}, "RPBE against rev-vdW-DF2": {"on_each_member's_sign": {"agree": 10, "disagree": 1, "too_close_to_tell": 1}, "on_each_pair's_order": {"agree": 58, "disagree": 2, "too_close_to_tell": 6}, "mean_difference": 0.02, "mean_absolute_difference_as_percent_of_the_mean_size": 28.6, "mean_absolute_difference_in_changes_between_members_as_percent_of_their_mean_size": 31.0}}}, {"quantity": "the barrier, as the rise from the reactants to the highest of them, the top and the products, in eV", "methods_and_checks": ["Plane-wave PAW DFT. rev-vdW-DF2 made the structures and vibrations, from starts that learned potentials proposed, and r²SCAN+rVV10, optB88-vdW and RPBE are single points on those structures. optB88-vdW is close kin to rev-vdW-DF2, so their agreement shows little, and RPBE has no dispersion, so it binds large fragments too weakly. A star marks what is adsorbed. Each fragment is alone in its cell on a clean face, where a film that grows is crowded and rough. Energies are electronic, with no zero-point energy unless they say so. Against 15 barriers of small molecules on Ru, Rh, Ir and NiAl, derived from measurements (three are those of functionals that match molecular beams, one of them RPBE), the mean absolute error was 0.41 eV (46% of the mean size) in rev-vdW-DF2, 0.50 (55%) in r²SCAN+rVV10, 0.35 (39%) in optB88-vdW and 0.16 (18%) in RPBE. On average rev-vdW-DF2 put the 7 from the gas 0.56 eV (77%) too low, the 5 splittings on the surface 0.29 eV (31%) too low and the 3 recombinations 0.28 eV (22%) too high. In rev-vdW-DF2, 29 differences between them of over 0.2 eV (0.87 on average) were 58% off, and 86% had the right sign. So rev-vdW-DF2 missed our pass mark (0.2 eV and 25%, with differences under 50% off and 85% right in sign). RPBE met it. Trends between faces are barely tested. No measured case had a halogen, a precursor or a large ligand, or was on Mo or a silicide. In all 26 whole reactions that were checked against tabulated enthalpies (of metal halides, carbonyls and RuO₄), all four methods put the way from the gaseous precursor to the film too far uphill, by a mean 1.6 to 1.9 eV a molecule (47% to 57% of the mean size). Their spread doesn't show this error, and how it's shared among the steps is unknown."], "members": [{"member": "Al₃Ta(110)", "note": "On a rigid slab the saddle has no imaginary mode, so its lowest one is left out of the rates.", "rev-vdW-DF2": 0.85, "r²SCAN+rVV10": 1.03, "optB88-vdW": 0.85, "RPBE": 0.75}, {"member": "Al₃Ti(110)", "rev-vdW-DF2": 0.62, "r²SCAN+rVV10": 0.74, "optB88-vdW": 0.63, "RPBE": 0.53}, {"member": "CoAl(110)", "rev-vdW-DF2": 0.27, "r²SCAN+rVV10": 0.11, "optB88-vdW": 0.38, "RPBE": 0.52}, {"member": "D0₂₃-ZrAl₃(110)", "rev-vdW-DF2": 0.6, "r²SCAN+rVV10": 0.59, "optB88-vdW": 0.65, "RPBE": 0.59}, {"member": "IrAl(110)", "rev-vdW-DF2": 0.68, "r²SCAN+rVV10": 0.57, "optB88-vdW": 0.8, "RPBE": 1.02}, {"member": "NiAl(100)", "note": "On a rigid slab the saddle has no imaginary mode, so its lowest one is left out of the rates. ", "rev-vdW-DF2": 0.38, "r²SCAN+rVV10": 0.44, "optB88-vdW": 0.42, "RPBE": 0.57}, {"member": "NiAl(110)", "rev-vdW-DF2": 0.82, "r²SCAN+rVV10": 0.79, "optB88-vdW": 0.88, "RPBE": 1.1}, {"member": "Ni₂Al₃(10-11)", "r²SCAN+rVV10": 0.85, "optB88-vdW": 0.72, "RPBE": 0.72}, {"member": "RhAl(110)", "rev-vdW-DF2": 0.52, "r²SCAN+rVV10": 0.43, "optB88-vdW": 0.6, "RPBE": 0.84}, {"member": "RuAl(100)", "r²SCAN+rVV10": 1.04, "optB88-vdW": 0.8, "RPBE": 0.9}, {"member": "RuAl(110)", "rev-vdW-DF2": 0.05, "r²SCAN+rVV10": 0.1, "optB88-vdW": 0.05, "RPBE": 0.03}, {"member": "γ-TiAl(110)", "rev-vdW-DF2": 0.58, "r²SCAN+rVV10": 0.67, "optB88-vdW": 0.57, "RPBE": 0.54}]}]}